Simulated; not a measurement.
{"formula": "MgCdSi2As4", "space_group": "I-4", "property": "quasiparticle band gap", "method": {"name": "G₀W₀ from r²SCAN, without phonons or spin–orbit coupling, but for the values that name the coupling", "program": "dft", "known_error": "In our tests on 44 semiconductors without heavy atoms, none an oxide, G₀W₀ from r²SCAN missed the measured band gap by 0.15 eV on average, and was more often too wide."}, "notes": ["Those differ slightly, which adds to the error of any difference between the runs, and can by itself fail a check.", "For the gap with spin–orbit coupling, each band edge is moved as the coupling moves it in r²SCAN.", "The DFT code gives the quasiparticle levels, and our own scripts extrapolate them in plane waves and k-points and interpolate them onto a denser mesh of k-points.", "Coordinates of k are in the reciprocal axes of the conventional cell."], "values": {"band_gap_eV": 2.09, "gap_type": "indirect, but nearly direct", "valence_top_at": "Γ", "conduction_bottom_at": "near k = (0, 0, 0.11)", "least_direct_gap_eV": 2.12, "least_direct_gap_at": "Γ", "numerical_error_eV": 0.06, "quasiparticle_weight_at_valence_top": 0.77, "quasiparticle_weight_at_conduction_bottom": 0.79, "gap_between_the_same_states_in_r²SCAN_eV": 1.58, "gap_between_the_same_states_with_bare_exchange_eV": 6.4, "band_gap_with_spin_orbit_eV": 2.04, "least_direct_gap_with_spin_orbit_eV": 2.07}, "structure": {"cell": {"a": 5.913, "c": 10.823}, "sites": [["Mg", "2a", 0, 0, 0], ["Cd", "2c", 0, 0.5, 0.25], ["Si", "2b", 0, 0, 0.5], ["Si", "2d", 0, 0.5, 0.75], ["As", "8g", 0.2114, 0.2535, 0.6229]], "relaxed_in": "r²SCAN", "starting_structure": "a calculated one from the Open Quantum Materials Database"}, "ground_state": {"method": "r²SCAN", "program": "dft", "energy_above_hull_meV_per_atom": 0, "band_gap_eV": 1.58, "magnetic_order": "none"}, "notes_on_the_results": {"notes": ["At their nearest, the two edges' k-points lie 0.06 Å⁻¹ apart.", "On 64 k-points, with the screening and the empty bands cut off at 100 eV, G₀W₀'s gap is an unconverged 1.85 eV. Extrapolating the mesh, from 32 and 64 points, changes that by +0.02 eV. Extrapolating the basis, by runs with harder PAW files and cutoffs of up to 260 eV on a coarser mesh, and by a remainder that is fitted to higher cutoffs in small cells, changes it by +0.21 eV. An edge lies between the mesh's points, where the correction is interpolated. The numerical error is about ±0.06 eV, mostly from the basis."]}, "run_times": {"this_property": ["G₀W₀@r²SCAN quasiparticle energies with their ground state, 3 runs (8 atoms, 479 bands, 100 eV screening cutoff): from 12 s (4 k-points) to 44 s (32 k-points) on 4 vCPUs (AMD EPYC), summing to 77 s.", "G₀W₀@r²SCAN quasiparticle energies with their ground state (8 atoms, 4×4×4 k-mesh, 479 bands, 100 eV screening cutoff): 37 s on 16 vCPUs (AMD EPYC).", "G₀W₀@r²SCAN quasiparticle energies with their ground state, 3 runs (8 atoms, 4 k-points): from 46 s (511 bands, 105 eV screening cutoff) to 20 min (1,850 bands, 260 eV screening cutoff) on 4 vCPUs (AMD EPYC), summing to 23 min.", "r²SCAN single point with band energies, 3 runs (8 atoms, 4×4×4 k-mesh): from 9 s (bands at 5 k-points) to 10 s (bands at 6 k-points) on 4 vCPUs (AMD EPYC), summing to 28 s.", "r²SCAN+SOC single point with band energies (8 atoms, 4×4×4 k-mesh, with a search for the band edges over many further k-points): 14 s on 16 vCPUs (AMD EPYC).", "Together these used 1.9 vCPU-hours."]}}